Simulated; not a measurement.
{"formula": "HgFe2Cl8", "space_group": "C2/m", "property": "relaxed structure and formation energy", "method": {"name": "r²SCAN+U+rVV10 (U = 2.5 eV on Fe)", "program": "dft", "known_error": "On oxides and halides with a U in our tests, it missed measured formation enthalpies by 0.03 eV per atom and volumes by 2% on average. Its competing phases and elements may have used any of our builds. Put on one zero, their energies agreed within 0.13 meV per atom in nine of ten, but about one magnetic run in fifty ended in another state."}, "notes": ["A learned potential took the relaxation's first steps, and DFT finished it. No distortion of lower symmetry was looked for, except any that an order of spins or orbitals brings, so the crystal may be unstable against one.", "The values with spin–orbit coupling rest on a further run, with no atom moved and the spins started along c. All the others leave it out.", "The hull is built from a list of measured and predicted phases of these elements, in the same method. Most of those were relaxed by a learned potential and then loosely by DFT, which in a few left the potential's cell as it was.", "The energies of the metals with a U, and of O₂, F₂ and Cl₂, each have a shift that is fitted to measured formation enthalpies.", "A label such as Cl1 counts that element's sites, in the structure's order.", "The formation energy is relative to solid Hg, Fe's fitted energy and Cl₂'s fitted energy.", "Our list of phases has no other structure of this formula, so none was compared.", "Its gap is called direct or indirect in the zone of the magnetic cell, which is twice as large as the crystal's primitive cell and folds its bands.", "In our tests on five chlorides and bromides, the gap in r²SCAN with a U was up to 1.5 eV too narrow.", "r²SCAN+U+rVV10 can choose the wrong magnetic order, or give one to a crystal that really has none."], "caution": "Some of these results are doubtful; see the notes after them.", "values": {"formation_energy_eV_per_atom": -0.906, "energy_above_hull_meV_per_atom": 71, "band_gap_eV": 2.38, "gap_is_direct": false, "least_direct_gap_eV": 2.39, "density_g_per_cm3": 3.37, "volume_Å3_per_atom": 26.72, "magnetic_order": "antiferromagnetic", "kind_of_order_is_decided_in_this_method": true, "net_moment_μB_per_formula_unit": 0.0, "formation_energy_with_spin_orbit_eV_per_atom": -0.902, "band_gap_with_spin_orbit_eV": 2.36, "dimensions_of_bonding": 1, "is_polar": false, "nearest_neighbours_Å": {"Fe–Cl": 2.15, "Hg–Cl": 2.68}, "neighbours": {"Hg": "6 Cl (4 at 2.68 and 2 at 2.69 Å) [HgCl₆ octahedron, angles 81 to 99°]", "Fe": "4 Cl (1 at 2.15, 1 at 2.23 and 2 at 2.25 Å) [FeCl₄ tetrahedron, angles 101 to 113°]", "Cl1": "1 Fe at 2.23 Å and 1 Hg at 2.69 Å (Fe–Cl–Hg 123°)", "Cl2": "1 Fe at 2.15 Å", "Cl3": "1 Fe at 2.25 Å and 1 Hg at 2.68 Å (Fe–Cl–Hg 87°)"}, "shortest_distances_of_other_pairs_Å": {"Hg–Fe": 3.42}, "lowest_mixture_of_other_formulas": [{"formula": "FeCl3", "space_group": "R-3", "share_of_atoms": 0.727, "formation_energy_eV_per_atom": -1.054, "structure_is_from": "the Materials Project"}, {"formula": "HgCl2", "space_group": "Pnma", "share_of_atoms": 0.273, "formation_energy_eV_per_atom": -0.77, "structure_is_from": "the Materials Project"}], "energy_above_that_mixture_meV_per_atom": 71}, "structure": {"cell": {"a": 12.952, "b": 7.408, "c": 6.155, "beta": 95.43}, "sites": [["Hg", "2a", 0, 0, 0], ["Fe", "4i", 0.181, 0, 0.6303], ["Cl", "4i", 0.1769, 0, 0.2674], ["Cl", "4i", 0.3417, 0, 0.7554], ["Cl", "8j", 0.0918, 0.2348, 0.7483]], "relaxed_in": "r²SCAN+U+rVV10 (U = 2.5 eV on Fe)", "before_relaxation": {"source": "a calculated one from the Alexandria database", "space_group": "C2/m", "cell": {"a": 11.643, "b": 10.157, "c": 6.274, "beta": 95.08}, "sites": [["Hg", "2a", 0, 0, 0], ["Fe", "4i", 0.2071, 0, 0.6373], ["Cl", "4i", 0.1972, 0, 0.2809], ["Cl", "4i", 0.3856, 0, 0.7545], ["Cl", "8j", 0.1113, 0.1732, 0.7608]]}}, "notes_on_the_results": {"notes": ["The crystal's relaxation moved far from the starting structure.", "Through its 6 Cl, Hg shares edges with 2 Fe, and corners with 2 Fe. Through its 4 Cl, Fe shares an edge with 1 Hg, and a corner with 1 Hg.", "The strongest bonds, judged by their lengths, form chains, and the shortest contact between those is Cl–Cl at 3.59 Å.", "Occupations of the d shells' natural orbitals, out of 1 for each spin, with U = 2.5 eV on Fe: Fe, majority 1.00 × 4, 0.99 and minority 0.26 × 2, 0.23, 0.13, 0.11."]}, "run_times": {"relaxation_and_ground_state": ["The learned potential PET-OMat, first guess at the structure, which DFT may not use (11 atoms): 8 s on 4 vCPUs (Intel Xeon).", "r²SCAN+U+rVV10 single point, 9 runs (11 atoms): from 15 s (24 k-points, light settings) to 36 s (30 k-points, spin-polarised) on 4 vCPUs (Intel Xeon), summing to 3.4 min.", "r²SCAN+U+rVV10 single point, 16 runs (spin-polarised, light settings): from 6 s (22 atoms, 15 k-points) to 22 s (22 atoms, 18 k-points) on 16 vCPUs, summing to 2.3 min.", "r²SCAN+U+rVV10 relaxation, 5 runs (spin-polarised): from 8 s (11 atoms, 30 k-points, 2 steps) to 24 s (22 atoms, 72 k-points, 5 steps) on 16 vCPUs, summing to 76 s.", "r²SCAN+U+rVV10 single point with band energies, 3 runs (22 atoms, spin-polarised): from 9 s (16 k-points, bands at 11 k-points) to 22 s (72 k-points, bands at 46 k-points) on 16 vCPUs (AMD EPYC), summing to 51 s.", "r²SCAN+U+rVV10+SOC single point with band energies (22 atoms, 16 k-points, bands at 11 k-points): 26 s on 16 vCPUs (AMD EPYC).", "Together these used 91 vCPU-minutes."]}}